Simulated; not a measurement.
{"formula": "(NH4)4P2O7", "space_group": "C2/c", "property": "relaxed structure and formation energy", "method": {"name": "r²SCAN+rVV10", "program": "dft", "known_error": "On molecular and organic crystals with hydrogen in our tests, none with a Hubbard U, it put 14 formation energies 0.1 eV per atom below their measured enthalpies, and made volumes 5% too small, on average. Its competing phases and elements may have used any of our builds. Put on one zero, their energies agreed within 0.13 meV per atom in nine of ten, but about one magnetic run in fifty ended in another state."}, "notes": ["The hull is built from a list of measured and predicted phases of these elements, in the same method. Most of those were relaxed by a learned potential and then loosely by DFT, which in a few left the potential's cell as it was.", "The formation energy leaves out zero-point energy, which matters with so much hydrogen, and in our tests those of compounds rich in N–H bonds lay 0.06 to 0.19 eV per atom below their measured enthalpies.", "The cohesive energy is relative to free atoms, and not to free molecules.", "A label such as N1 counts that element's sites, in the structure's order.", "Our list of phases has no other structure of this formula, so none was compared.", "In a crystal of molecules, the gap in r²SCAN+rVV10 was typically 35 to 45% narrower than by G₀W₀ in our tests."], "structure": {"cell": {"a": 11.664, "b": 6.467, "c": 13.618, "beta": 104.81}, "sites": [["N", "8f", 0.07, 0.1816, 0.1011], ["N", "8f", 0.233, 0.3657, 0.621], ["H", "8f", 0.0164, 0.2943, 0.1188], ["H", "8f", 0.0388, 0.0372, 0.1167], ["H", "8f", 0.0597, 0.1914, 0.0226], ["H", "8f", 0.1589, 0.2006, 0.1389], ["H", "8f", 0.1861, 0.3179, 0.6716], ["H", "8f", 0.179, 0.4006, 0.55], ["H", "8f", 0.2101, 0.2541, 0.3872], ["H", "8f", 0.2214, 0.0005, 0.3499], ["P", "8f", 0.0922, 0.3557, 0.8477], ["O", "4e", 0, 0.5385, 0.25], ["O", "8f", 0.0238, 0.1992, 0.8933], ["O", "8f", 0.1311, 0.4579, 0.4164], ["O", "8f", 0.1904, 0.2585, 0.8082]], "relaxed_in": "r²SCAN+rVV10", "before_relaxation": {"source": "a measured one from the Crystallography Open Database", "space_group": "C2/c", "cell": {"a": 11.758, "b": 6.486, "c": 13.659, "beta": 104.81}, "sites": [["N", "8f", 0.0715, 0.1767, 0.1045], ["N", "8f", 0.2305, 0.3668, 0.6179], ["H", "8f", 0.0205, 0.274, 0.1136], ["H", "8f", 0.0459, 0.0518, 0.1182], ["H", "8f", 0.0766, 0.1798, 0.04], ["H", "8f", 0.1428, 0.2012, 0.1464], ["H", "8f", 0.1829, 0.3316, 0.6573], ["H", "8f", 0.1868, 0.3976, 0.5553], ["H", "8f", 0.2214, 0.2394, 0.3856], ["H", "8f", 0.2263, 0.0227, 0.3555], ["P", "8f", 0.0931, 0.3556, 0.8471], ["O", "4e", 0, 0.5444, 0.25], ["O", "8f", 0.028, 0.2014, 0.8947], ["O", "8f", 0.1316, 0.4577, 0.4132], ["O", "8f", 0.1897, 0.2603, 0.8078]]}}, "values": {"formation_energy_eV_per_atom": -1.087, "energy_above_hull_meV_per_atom": 0, "cohesive_energy_eV_per_atom": 3.97, "band_gap_eV": 5.24, "gap_is_direct": false, "least_direct_gap_eV": 5.32, "density_g_per_cm3": 1.65, "volume_Å3_per_atom": 8.56, "magnetic_order": "none", "dimensions_of_bonding": 0, "is_polar": false, "nearest_neighbours_Å": {"N–H": 1.03, "P–O": 1.52}, "neighbours": {"N1 and N2": "4 H at 1.03 to 1.05 Å", "H1, H5, H6 and H8": "1 N at 1.03 to 1.04 Å, facing 1 O at 1.78 to 1.97 Å (N–H···O 147 to 162°)", "H2, H3, H4 and H7": "1 N at 1.04 to 1.05 Å, facing 1 O at 1.68 to 1.74 Å (N–H···O 164 to 175°)", "P": "4 O (3 at 1.52 and 1 at 1.63 Å)", "O1": "2 P at 1.63 Å (130° apart)", "O2, O3 and O4": "1 P at 1.52 Å"}, "lowest_mixture_of_other_formulas": [{"formula": "(NH4)7(HPO4)2(PO4)", "space_group": "P2_1", "share_of_atoms": 0.717, "formation_energy_eV_per_atom": -1.047, "structure_is_from": "the Materials Project"}, {"formula": "(NH4)4P4O12", "space_group": "Cmce", "share_of_atoms": 0.186, "formation_energy_eV_per_atom": -1.334, "structure_is_from": "the Materials Project"}, {"formula": "NH4PO2N2H4", "space_group": "P2_1/c", "share_of_atoms": 0.097, "formation_energy_eV_per_atom": -0.828, "structure_is_from": "the Materials Project"}], "energy_above_that_mixture_meV_per_atom": -8}, "measured": ["Measured at an unlisted temperature: a = 11.758 Å, b = 6.486 Å, c = 13.659 Å and β = 104.81° (Middlemiss and Calvo, Canadian Journal of Chemistry 54, 2025, 1976; COD 1538395). The relaxed volume is 1.4% smaller. In the measured cell, the relaxed fractional coordinates put every atom but H within 0.06 Å of its measured place, and every H within 0.28 Å. A measured place of H is often rough, above all where it was found with X-rays, which hardly see H and put it too near the atom that it is bonded to.", "Measured: density 1.61 g/cm³.", "Measured: volume 8.68 Å³/atom (diffraction)."], "notes_on_the_results": {"notes": ["DFT reaches this structure both by itself and after a learned potential has taken the relaxation's first steps. No distortion of lower symmetry was looked for, except any that an order of spins or orbitals brings, so the crystal may be unstable against one.", "Through its 4 O, P shares a corner with 1 P (P–O–P 130°). That count leaves out N.", "The strongest bonds, judged by their lengths, form separate P₂O₇ and NH₄ groups, and the shortest contact between those is H–O at 1.68 Å. Between atoms other than H it is N–O at 2.70 Å.", "The formation energy is relative to N₂ molecules, H₂ molecules, black P (measured enthalpies usually start from red P or else from white P, which lies higher) and O₂ molecules.", "The relaxed crystal is itself among the listed phases, one from the Materials Project, and the Materials Project or the COD lists a sample in its space group.", "No moments survive from a start with parallel spins.", "The band gap is indirect, from a point near k = (0, 0.64, 0) to Γ. The least direct gap lies at Γ. Here k is in the reciprocal axes of the conventional cell."]}, "run_times": {"relaxation_and_ground_state": ["The learned potential PET-MAD, first guess at the structure, which DFT may not use (58 atoms): 24 s on 4 vCPUs (AMD EPYC).", "r²SCAN+rVV10 single point, 2 runs (58 atoms, 24 k-points, spin-polarised): 10 to 11 s each on 16 vCPUs (AMD EPYC).", "r²SCAN+rVV10 relaxation, 4 runs (58 atoms): from 10 s (15 k-points, 4 steps) to 17 s (24 k-points, 10 steps) on 16 vCPUs (AMD EPYC), summing to 53 s.", "r²SCAN+rVV10 single point with band energies, 2 runs (58 atoms, 24 k-points): 6 s (bands at 14 k-points) and 17 s (bands at 64 k-points) on 16 vCPUs (AMD EPYC).", "Together these used 27 vCPU-minutes."]}}